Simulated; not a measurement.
{"formula": "Ag2InAlSe4", "space_group": "I-4", "property": "point defect", "of": {"defect": "Si on Al's site"}, "method": {"name": "HSE06 supercell at one k-point, with the atoms held where r²SCAN+rVV10 left them after a search in PBEsol, and corrected for its size", "program": "VASP 6.6.1, with our DFT code for the band gap and the permittivities, and pydefect 0.10.1 for the correction", "known_error": "Twenty donors' levels were 0.13 eV from measured ones on average, but the eight deeper than 0.1 eV were 0.3 off and the worst 1.2."}, "notes": ["Charges from +1 to −1 were calculated, in a supercell of 48 atoms whose images lie 11.1 Å apart. There, at one mean-value k-point, away from Γ, VASP relaxed eight defect structures with PBEsol, and then, with r²SCAN+rVV10, the best at each charge that the defect held. A relaxation stops, often at its first step in the second functional, once it is predicted to gain under 4 meV more in the first or 8 meV in the second, and that gain is counted. One that runs out of steps may have up to 50 meV left. The size correction (after Kumagai and Oba) uses a static permittivity of 9.6 to 9.7 by axis.", "Only the nearest neighbours are listed, so longer bonds may be left out.", "A shallow level's depth isn't the hybrid's own, since the model takes its mass and permittivity from the study in r²SCAN.", "The remaining notes are on the crystal's structure and ground state.", "r²SCAN+rVV10 puts Cu's and Ag's filled d levels too high, so such a compound's gap is typically 0.6 to 1.1 eV too narrow, and can close."], "structure": {"cell": {"a": 6.051, "c": 11.316}, "sites": [["Ag", "2a", 0, 0, 0], ["Ag", "2c", 0, 0.5, 0.25], ["In", "2b", 0, 0, 0.5], ["Al", "2d", 0, 0.5, 0.75], ["Se", "8g", 0.2292, 0.2652, 0.632]], "relaxed_in": "r²SCAN+rVV10", "starting_structure": "a calculated one from the Materials Project"}, "values": {"host_band_gap_eV": 1.61, "stable_charges": [1, 0], "transition_levels": [{"charges": "+1/0", "above_valence_band_eV": 1.59, "below_conduction_band_eV": 0.02, "kind": "shallow donor"}]}, "ground_state": {"method": "r²SCAN+rVV10", "program": "our DFT code", "energy_above_hull_meV_per_atom": 1, "magnetic_order": "none"}, "notes_on_the_results": {"notes": ["VASP then ran HSE06 on two of the defect's structures and on the perfect cell, with the atoms held. Those are the states that were stable in r²SCAN or might become so, and the hybrid hasn't tested any other charge. The valence-band top is the perfect cell's highest level, moved by r²SCAN's step from its k-point to the true top, and the gap of 1.6 eV is HSE06's by our DFT code.", "As the Fermi level rises through the gap, the defect's charge goes from +1 to 0. (+1/0) is shallow: no deeper state of its electron was found, and a hydrogen-like model with a calculated band mass of 0.14 free-electron masses binds it by roughly 0.02 eV. No negative state was found to be stable in the gap.", "Counting from the valence-band top, the study from r²SCAN+rVV10's energies, in the same gap, has (+1/0) shallow, about 0.02 eV from the conduction-band bottom by a hydrogen-like model.", "At a charge of +1, it has 4 Se at 2.30 Å, where Al had 4 Se at 2.39 Å.", "At a charge of −1 the extra electrons spread widely from each of the search's usual starting structures that settled in PBEsol, whose conduction band lies too low. So two distorted starting structures were relaxed again at a k-point where that band lies 0.46 eV higher. The lowest structure that kept those electrons localised was relaxed in r²SCAN+rVV10 at the usual k-point, and kept them there too."]}, "run_times": {"this_property": ["Our DFT code, r²SCAN single point, 2 runs (8 atoms): 12 s (200 k-points) and 14 s (4×4×4 k-mesh) on 4 vCPUs.", "Our DFT code, r²SCAN single point with band energies, 3 runs (8 atoms): from 7 s (5×5×5 k-mesh, bands at 4 k-points) to 13 s (4×4×4 k-mesh, bands at 3 k-points) on 4 vCPUs, summing to 31 s.", "Our DFT code, HSE06 single point with band energies (8 atoms, 75 k-points, bands at 2 k-points): 43 s on 16 vCPUs (AMD EPYC).", "Our DFT code, r²SCAN DFPT Γ-point phonons, permittivity and Born charges with their ground state (8 atoms, 5×5×5 k-mesh, 8×8×8 k-mesh for the density and further k-points of its own for the field's response): 3.4 min on 4 vCPUs (AMD EPYC).", "pydefect, finite-size charge corrections, 13 runs: 2 to 3 s each on 4 vCPUs, summing to 27 s.", "Its runs, timed or not, include those on the perfect crystal, and the semilocal search for the defect's structures."]}}